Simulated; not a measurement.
{"formula": "Tl3CrSn2Se6", "space_group": "C2/m", "property": "band gap", "method": {"name": "HSE06, without phonons or spin–orbit coupling", "program": "dft", "known_error": "In our tests HSE06 left no gap in two magnets that are measured to have one of about 1 eV or more."}, "notes": ["The calculation keeps the crystal's symmetry, so it could miss a gap that needs orbitals or charges to order, or atoms to pair.", "The remaining notes are on the crystal's structure and ground state.", "Without a U, r²SCAN+rVV10 can turn an insulating sulfide or selenide with moments into a metal, as r²SCAN did GaV₄S₈ in our tests, though most such metals had no gap in HSE06 either.", "r²SCAN+rVV10 can give a metal moments that are too large, or that the real one lacks, and can choose the wrong order."], "caution": "The crystal's structure or ground state is in some doubt; see the notes after the results.", "structure": {"cell": {"a": 6.904, "b": 11.875, "c": 7.902, "beta": 106.41}, "sites": [["Tl", "2a", 0, 0, 0], ["Tl", "4g", 0, 0.3222, 0], ["Cr", "2d", 0, 0.5, 0.5], ["Sn", "4h", 0, 0.1659, 0.5], ["Se", "4i", 0.2633, 0, 0.7024], ["Se", "8j", 0.215, 0.3481, 0.6931]], "relaxed_in": "r²SCAN+rVV10", "starting_structure": "a calculated one from the Alexandria database"}, "values": {"band_gap_eV": 0.0}, "ground_state": {"method": "r²SCAN+rVV10", "program": "dft", "energy_above_hull_meV_per_atom": 20, "band_gap_eV": 0.0, "band_gap_with_spin_orbit_eV": 0.0, "magnetic_order": "ferromagnetic", "kind_of_order_is_decided_in_this_method": false}, "notes_on_the_results": {"notes": ["Neither spin has a gap at the Fermi level in HSE06.", "The remaining notes are on the crystal's structure and ground state.", "The magnetic order is undecided, since the lowest states are too close to rank with confidence."]}, "run_times": {"this_property": ["HSE06 single point with band energies (12 atoms, 48 k-points, bands at 11 k-points, spin-polarised): 79 s on 16 vCPUs (AMD EPYC).", "HSE06 single point with band energies (12 atoms, 48 k-points, bands at 11 k-points, spin-polarised): 71 s on 32 vCPUs (Intel Xeon).", "PBEsol+U single point, 6 runs (12 atoms, 12 k-points, spin-polarised): 8 to 15 s each on 4 vCPUs (Intel Xeon), summing to 68 s.", "PBEsol+U search for the lowest filling of the orbitals (12 atoms, 12 k-points, spin-polarised, light settings): 15 s on 4 vCPUs (Intel Xeon).", "Together these used 64 vCPU-minutes."]}}